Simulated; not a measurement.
{"formula": "CsPbF3", "space_group": "R3c", "property": "Seebeck coefficient against doping and temperature", "of": {"carriers": "holes"}, "method": {"name": "Boltzmann equation at a constant relaxation time, on r²SCAN's bands with spin–orbit coupling", "program": "The DFT code and BoltzTraP2 26.3.1", "known_error": "In our only tests with gaps over 1 eV in r²SCAN, on three oxides and TiCoSb, whose gaps reach 2.2 eV, it fell short of all 14 measured coefficients, typically by a third."}, "notes": ["BoltzTraP2 interpolated the bands from 115 k-points that symmetry leaves distinct, and misses further points near the edges by about 2 meV.", "Each mass is that of one parabolic band with as many holes and the same conductivity or Seebeck coefficient.", "The values without an axis are for grains of all orientations side by side.", "While one sign of carrier conducts, the coefficient depends on how the relaxation time changes with energy, and not on its length. The second set of values has scattering in proportion to the density of states, which in doped crystals missed measurements by more, nearly always falling short, and sometimes had the wrong sign.", "Doping only moves the Fermi level in the static crystal's bands, which is crude at 10²¹ per cm³. Phonon drag and polarons are left out, and whether the crystal can be so doped or so heated isn't calculated.", "The remaining notes are on the crystal's structure and ground state.", "Without spin–orbit coupling, the gap in r²SCAN of a halide of Tl or Pb is typically about 10% too narrow.", "With spin–orbit coupling a gap in r²SCAN is usually too narrow, so it needn't be nearer the real one than the gap without."], "values": {"net_doping_per_cm3": [1e+18, 1e+19, 1e+20, 1e+21], "seebeck_coefficient_microvolt_per_K": {"300 K": [456, 261, 95, 28], "600 K": [544, 348, 164, 59], "900 K": [602, 404, 216, 90]}, "seebeck_coefficient_with_scattering_by_density_of_states_microvolt_per_K": {"300 K": [412, 219, 62, 2], "600 K": [493, 296, 115, 10], "900 K": [541, 344, 156, 27]}, "seebeck_coefficient_by_axis_microvolt_per_K": {"a": {"300 K": [462, 266, 97, 28], "600 K": [548, 351, 166, 61], "900 K": [605, 407, 218, 92]}, "c": {"300 K": [446, 252, 91, 27], "600 K": [537, 341, 159, 57], "900 K": [596, 399, 211, 87]}}, "conductivity_over_relaxation_time_1e18_per_ohm_m_s": {"300 K": [0.035, 0.35, 3.5, 27], "600 K": [0.035, 0.35, 3.4, 27], "900 K": [0.033, 0.33, 3.2, 27]}, "conductivity_over_relaxation_time_by_axis_1e18_per_ohm_m_s": {"a": {"300 K": [0.033, 0.33, 3.5, 28], "600 K": [0.034, 0.34, 3.4, 28], "900 K": [0.033, 0.33, 3.3, 28]}, "c": {"300 K": [0.039, 0.38, 3.6, 26], "600 K": [0.036, 0.36, 3.4, 26], "900 K": [0.033, 0.33, 3.2, 26]}}, "fermi_level_below_the_valence_band_top_eV": {"300 K": [-0.07, -0.01, 0.1, 0.42], "600 K": [-0.2, -0.08, 0.08, 0.41], "900 K": [-0.35, -0.17, 0.04, 0.39]}, "conductivity_mass_in_electron_masses": {"300 K": [0.81, 0.8, 0.8, 1.0], "600 K": [0.81, 0.81, 0.83, 1.0], "900 K": [0.85, 0.85, 0.87, 1.0]}, "seebeck_mass_in_electron_masses": {"300 K": [0.75, 0.74, 0.73, 0.92], "600 K": [0.74, 0.74, 0.75, 1.0], "900 K": [0.77, 0.77, 0.79, 1.1]}, "highest_power_factor_over_relaxation_time_1e10_W_per_m_K2_s": {"300 K": 3.4, "600 K": 9.6, "900 K": 22}, "doping_at_that_power_factor_per_cm3": {"300 K": 5e+19, "600 K": 1e+21, "900 K": 1e+21}, "seebeck_coefficient_at_that_power_factor_microvolt_per_K": {"300 K": 135, "600 K": 59, "900 K": 90}, "with_a_coefficient_of_at_least_100_microvolt_per_K": {"highest_power_factor_over_relaxation_time_1e10_W_per_m_K2_s": {"600 K": 9.4, "900 K": 20}, "doping_at_that_power_factor_per_cm3": {"600 K": 2e+20, "900 K": 7e+20}, "seebeck_coefficient_at_that_power_factor_microvolt_per_K": {"600 K": 128, "900 K": 101}}, "gap_of_these_bands_eV": 3.08}, "structure": {"cell": {"a": 6.911, "c": 16.019}, "sites": [["Cs", "6a", 0, 0, 0], ["Pb", "6a", 0, 0, 0.2495], ["F", "18b", 0.04, 0.4622, 0.008]], "relaxed_in": "r²SCAN", "starting_structure": "a measured one from the Crystallography Open Database"}, "ground_state": {"method": "r²SCAN", "program": "dft", "energy_above_hull_meV_per_atom": 0, "magnetic_order": "none"}, "notes_on_the_results": {"notes": ["The bands have a gap of 3.08 eV, against a gap of 4.10 eV without spin–orbit coupling.", "Within 0.3 eV of their top, the valence bands have maxima at Γ (one valley).", "The highest power factor is sought among the dopings of 10¹⁷ to 10²¹ per cm³ that give the coefficient the carriers' own sign, and leave the Fermi level within 0.5 eV of the gap. At 600 and 900 K it is still rising at one of those limits. At 600 and 900 K its coefficient is under 100 μV/K in size, so the carriers' own conduction of heat would leave a poor thermoelectric."]}, "run_times": {"this_property": ["r²SCAN+SOC single point with band energies, 4 runs (10 atoms, 50 k-points): from 8 s (bands at 8 k-points) to 18 s (bands at 54 k-points) on 16 vCPUs, summing to 48 s.", "BoltzTraP2, band interpolation and Boltzmann transport (10 atoms, 8 bands, 115 irreducible k-points): 8 s on 4 vCPUs (AMD EPYC).", "BoltzTraP2, band interpolation and search for valleys (10 atoms, 8 bands, 115 irreducible k-points): 6 s on 4 vCPUs (AMD EPYC).", "Together these used 14 vCPU-minutes."]}}